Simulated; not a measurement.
{"formula": "Ca5V3O13", "space_group": "P6_3/m", "property": "magnetic ground state among collinear orders", "method": {"name": "r²SCAN", "program": "dft", "known_error": "On insulators without a U in our tests, it told rightly whether a magnet has a net moment or is an antiferromagnet in 124 of 135, missed measured ordered moments by 0.4 μB on average, and gave an order to 9 of 22 that really have none. Its competing phases and elements may have used one too. Put on one zero, their energies agreed within 0.13 meV per atom in nine of ten, but about one magnetic run in fifty ended in another state."}, "notes": ["The moments are spins alone, and a site's is that within a sphere whose radius is about 0.4 of its atom's shortest bond.", "A label such as O1 counts that element's sites, in the structure's order.", "Where the moments lie on non-metals, the gap in r²SCAN can be far narrower than a hybrid functional's."], "caution": "Some of these results are doubtful; see the notes after them.", "structure": {"cell": {"a": 9.872, "c": 6.879}, "sites": [["Ca", "4f", "1/3", "2/3", 0.0027], ["Ca", "6h", 0.2534, 0.0135, 0.25], ["V", "6h", 0.4037, 0.3733, 0.25], ["O", "2a", 0, 0, 0.25], ["O", "6h", 0.1649, 0.6642, 0.25], ["O", "6h", 0.5313, 0.1369, 0.25], ["O", "12i", 0.0884, 0.3396, 0.5545]], "relaxed_in": "r²SCAN", "starting_structure": "a calculated one from the Materials Project"}, "values": {"magnetic_order": "antiferromagnetic", "kind_of_order_is_decided_in_this_method": true, "net_moment_μB_per_formula_unit": 0.0, "site_moments_μB": {"O1": [0.88, -0.88]}, "list_of_orders": [{"order": "the ground state's order (spins opposed in all of the O1–O1 pairs at 3.45 Å and none at 9.86 Å)", "energy_meV_per_magnetic_atom": -11.4}, {"order": "spins opposed in all of the O1–O1 pairs at 3.45 Å and 2/3 at 9.86 Å", "energy_meV_per_magnetic_atom": -11.4}, {"order": "spins opposed in half of the O1–O1 pairs at 3.45 Å and none at 9.86 Å", "energy_meV_per_magnetic_atom": -5.8}, {"order": "spins opposed in half of the O1–O1 pairs at 3.45 Å and 2/3 at 9.86 Å", "energy_meV_per_magnetic_atom": -5.8}, {"order": "parallel spins", "energy_meV_per_magnetic_atom": 0}]}, "ground_state": {"method": "r²SCAN", "program": "dft", "energy_above_hull_meV_per_atom": 9}, "notes_on_the_results": {"notes": ["By their coarse meshes of k-points, the list's energies can be several meV off.", "The crystal's relaxation began in space group P6_3 with 42 atoms in the primitive cell, and ended within 0.03 Å of the higher symmetry of space group P6_3/m.", "Spins are opposed in all of the O1–O1 pairs at 3.44 Å. The spins form alternating (001) layers, 3.4 Å apart.", "This is the lowest state found from seven collinear starts. The list's distances and energies, per magnetic atom, are from rougher runs with fewer k-points, on the structure relaxed from parallel spins. With the two compared states relaxed and with the full k-points, this state lies 11.6 meV per magnetic atom below parallel spins. The list leaves out further states, from 0.0 up. The atoms that count as magnetic here are 8% of the O."]}}